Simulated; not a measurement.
{"formula": "Y2ScMg3", "space_group": "P4/mmm", "property": "electric field gradients and quadrupole couplings", "method": {"name": "r²SCAN", "program": "dft", "known_error": "In our tests on 74 crystals, none a known magnet or with a U, 83 quadrupole couplings lay typically 10% from the measured ones, but small ones can be far off, and in four salts with nearly degenerate d orbitals Fe's Mössbauer splittings were mostly 1.6 to 3 times too large."}, "notes": ["The gradients are for atoms at rest. Vzz is the tensor's principal value of largest size. A coupling is the size of eQVzz/h, for the isotope's tabulated quadrupole moment Q (Stone, IAEA, INDC(NDS)-0833, 2021). A site's number counts its element's sites in the structure's order.", "The gradients are those of the magnetic state, whose order, uneven filling of the orbitals or slight distortion can give a site a gradient or an asymmetry that the structure's symmetry forbids. Where it makes a site's atoms differ, the largest is given. An NQR line leaves out the hyperfine field of that order, which would split it."], "caution": "Some of these results are doubtful; see the notes after them.", "values": {"sites": {"Y": {"Vzz_1e21_V_per_m2": -0.61, "asymmetry": 0.0}, "Sc": {"Vzz_1e21_V_per_m2": 0.42, "asymmetry": 0.0, "Vzz_axis": "along c", "isotope": "45Sc", "quadrupole_coupling_size_MHz": 2.24, "highest_NQR_line_MHz": 0.48}, "Mg1": {"Vzz_1e21_V_per_m2": 0.02}, "Mg2": {"Vzz_1e21_V_per_m2": -0.08, "asymmetry": 0.0, "isotope": "25Mg", "quadrupole_coupling_size_MHz": 0.386, "highest_NQR_line_MHz": 0.116}}}, "structure": {"cell": {"a": 3.739, "c": 11.271}, "sites": [["Y", "2g", 0, 0, 0.3266], ["Sc", "1a", 0, 0, 0], ["Mg", "1d", 0.5, 0.5, 0.5], ["Mg", "2h", 0.5, 0.5, 0.1511]], "relaxed_in": "r²SCAN", "starting_structure": "a calculated one from the Alexandria database"}, "ground_state": {"method": "r²SCAN", "program": "dft", "energy_above_hull_meV_per_atom": 9, "magnetic_order": "ferromagnetic"}, "notes_on_the_results": {"notes": ["At Y, Mg1 and Mg2, a coarser mesh of k-points may change the gradient by up to a quarter, or by 0.04 × 10²¹ V/m² where it is small.", "At Mg1 the asymmetry comes out as 0.00, and 25Mg's coupling and highest NQR line as 0.091 and 0.027 MHz. Only Vzz is given as a value, and it shows only that the gradient is near zero, since in a metal so small a one may be mostly the k-mesh's noise.", "The remaining notes are on the crystal's structure and ground state.", "DFT often gives a metal weak moments that the real one lacks, so this one's may not be real."]}, "run_times": {"this_property": ["r²SCAN single point with electric field gradients, 2 runs (6 atoms, spin-polarised): 26 s (1,152 k-points) and 39 s (2,420 k-points) on 16 vCPUs (AMD EPYC)."]}}